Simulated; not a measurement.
{"formula": "K3Nb2AsSe11", "space_group": "Cc", "property": "relaxed structure and ground state", "method": {"name": "r²SCAN+D3", "program": "dft", "in_general": "The crystal is relaxed with density functional theory in a plane-wave PAW code, using r²SCAN+D3, with spin. That is r²SCAN, a meta-GGA functional, with the D3(BJ) correction for dispersion forces. DFT starts from a learned potential's guess (PET-MAD or PET-OMat) where that lies near the starting structure, and from the starting structure too where the guess goes far. A few collinear magnetic orders are tried wherever a moment survives, and the relaxation keeps the starting symmetry unless such an order lowers it. All this is at 0 K, for perfectly ordered crystals, without zero-point energy, spin–orbit coupling or a Hubbard U. D3 adds an attraction between pairs of atoms, whose strength goes by their elements and their numbers of neighbours. It is used with Becke–Johnson damping and without its three-body term. D4 has one, but its pair terms differ too, since they depend on charges and have other fitted numbers. In the binding between layers, chains or molecules, that difference outweighed the triples in about half of 38 crystals that we compared. For some elements the pairs' strength can change abruptly with the number of neighbours, which put steps of up to 75 meV per atom in the energies of their measured crystals as we scaled the cells. Such steps turned up with Cr, Mn, Fe, Co, Ni, Ge, Mo, Tc, Ru, Pd, In, Sn, W, Re, Tl and Pb, though seldom with some of them."}, "values": {"volume_Å3_per_atom": 27.53, "density_g_per_cm3": 4.42, "formation_energy_eV_per_atom": -0.856, "band_gap_eV": 1.45, "least_direct_gap_eV": 1.51, "magnetic_order": "none"}, "structure": {"cell": {"a": 14.921, "b": 12.853, "c": 9.937, "beta": 100.74}, "sites": [["K", "4a", 0, 0.0684, 0], ["K", "4a", 0.117, 0.419, 0.7525], ["K", "4a", 0.2453, 0.0764, 0.6648], ["Nb", "4a", 0.1995, 0.2266, 0.2714], ["Nb", "4a", 0.3851, 0.2925, 0.0863], ["As", "4a", 0.4618, 0.1493, 0.8166], ["Se", "4a", 0.0391, 0.1704, 0.6717], ["Se", "4a", 0.088, 0.3114, 0.0702], ["Se", "4a", 0.1184, 0.3499, 0.4262], ["Se", "4a", 0.1271, 0.075, 0.3306], ["Se", "4a", 0.2029, 0.2015, 0.0107], ["Se", "4a", 0.2996, 0.4657, 0.0244], ["Se", "4a", 0.3089, 0.4067, 0.2497], ["Se", "4a", 0.3334, 0.2467, 0.4823], ["Se", "4a", 0.3695, 0.1548, 0.2932], ["Se", "4a", 0.393, 0.3161, 0.8248], ["Se", "4a", 0.396, 0.0912, 0.01]], "relaxed_in": "r²SCAN+D3", "starting_structure": "a measured one from the Crystallography Open Database", "before_relaxation": {"space_group": "Cc", "cell": {"a": 14.944, "b": 12.916, "c": 9.945, "beta": 100.48}, "sites": [["K", "4a", 0, 0.0692, 0], ["K", "4a", 0.1208, 0.4221, 0.7505], ["K", "4a", 0.2489, 0.078, 0.6702], ["Nb", "4a", 0.2021, 0.2239, 0.2709], ["Nb", "4a", 0.3884, 0.2899, 0.0876], ["As", "4a", 0.4673, 0.15, 0.8173], ["Se", "4a", 0.0402, 0.171, 0.6713], ["Se", "4a", 0.091, 0.3084, 0.0701], ["Se", "4a", 0.1225, 0.3463, 0.427], ["Se", "4a", 0.1291, 0.0753, 0.3299], ["Se", "4a", 0.2063, 0.2005, 0.0109], ["Se", "4a", 0.3021, 0.4624, 0.0239], ["Se", "4a", 0.3104, 0.4042, 0.2477], ["Se", "4a", 0.3349, 0.2446, 0.4818], ["Se", "4a", 0.3718, 0.1534, 0.2936], ["Se", "4a", 0.3966, 0.3143, 0.8261], ["Se", "4a", 0.4023, 0.0913, 0.0114]]}}, "measured": ["Measured at an unlisted temperature: a = 14.944 Å, b = 12.916 Å, c = 9.945 Å and β = 100.48° (Do and Kanatzidis, Journal of Alloys and Compounds 381, 41, 2004; COD 1536467). The relaxed volume is 0.8% smaller. In the measured cell, the relaxed fractional coordinates put every atom within 0.06 Å of its measured place."], "notes_on_the_results": {"notes": ["Relaxed K₃Nb₂AsSe₁₁: space group Cc, 34 atoms in the primitive cell, 27.53 Å³ per atom, 4.42 g/cm³", "Neighbours: K1 has 10 Se at 3.32 to 3.88 Å [1 more Se at 4.13 Å]. K2 has 10 Se at 3.37 to 3.91 Å and 1 As at 3.88 Å [1 more Se at 4.13 Å]. K3 has 10 Se at 3.27 to 3.95 Å and 1 As at 3.43 Å [2 more Se at 4.46 to 4.54 Å]. Nb1 has 7 Se at 2.35 to 2.86 Å [distorted NbSe₇ pentagonal bipyramid]. Nb2 has 7 Se at 2.35 to 2.93 Å [distorted NbSe₇ pentagonal bipyramid]. As has 3 Se (2 at 2.39 and 1 at 2.43 Å) and 2 K at 3.43 and 3.88 Å. Se1 and Se4 have 1 Nb at 2.35 Å and 4 K at 3.27 to 3.66 Å. Se2 has 1 Se at 2.38 Å, 1 Nb at 2.59 Å (Se–Se–Nb 63°) and 3 K (1 at 3.41, 1 at 3.55 and 1 at 3.90 Å). Se3 has 1 As at 2.39 Å, 1 Nb at 2.65 Å (As–Se–Nb 105°) and 2 K at 3.37 and 3.43 Å. Se5 has 1 Se at 2.38 Å, 2 Nb at 2.62 and 2.93 Å and 4 K at 3.46 to 3.95 Å. Se6 and Se8 have 1 Se at 2.34 to 2.36 Å, 1 Nb at 2.58 to 2.63 Å (Se–Se–Nb 64°) and 2 K at 3.27 to 3.51 Å. Se7 and Se9 have 1 Se at 2.34 to 2.36 Å, 2 Nb at 2.60 to 2.86 Å and 2 K at 3.43 to 3.91 Å. Se10 has 1 As at 2.39 Å, 1 Nb at 2.64 Å (As–Se–Nb 92°) and 2 K at 3.88 and 3.95 Å. Se11 has 1 As at 2.43 Å, 1 Nb at 2.71 Å (As–Se–Nb 89°) and 3 K (1 at 3.65, 1 at 3.71 and 1 at 3.74 Å). The shortest Nb–Nb distance is 3.70 Å.", "Formation energy: −0.856 eV per atom, from bcc K (space group Im-3m), bcc Nb (space group Im-3m), grey As (space group R-3m) and trigonal Se (space group P3_121).", "Magnetism: no moments survive from a start with parallel spins.", "Band gap (r²SCAN+D3): 1.45 eV, indirect, from a point near k = (0, 0.6, 0) to a point near k = (0.85, 0, −0.54). The least direct gap is 1.51 eV, at a point near k = (0.76, 0.06, −0.59). Here k is in the reciprocal axes of the conventional cell."]}, "run_times": {"this_calculation": ["The learned potential PET-MAD, first guess at the structure, which DFT may not use (34 atoms): 11 s on 4 vCPUs (AMD EPYC).", "r²SCAN+D3 single point, 2 runs (34 atoms): 32 s (12 k-points, spin-polarised) and 33 s (45 k-points) on 16 vCPUs (AMD EPYC).", "r²SCAN+D3 relaxation (34 atoms, 12 k-points, 11 steps): 35 s on 16 vCPUs (AMD EPYC).", "r²SCAN+D3 single point with band energies, 3 runs (34 atoms, 12 k-points): from 46 s (bands at 45 k-points) to 64 s (bands at 60 k-points) on 16 vCPUs (AMD EPYC), summing to 2.8 min.", "s-dftd3, D3 dispersion energies at several volumes (34 atoms): 1 s on 4 vCPUs (AMD EPYC).", "Together these used 72 vCPU-minutes."]}}